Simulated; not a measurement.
{"material": "ScB₁₂ on CdTe(001)", "family": "metallic compounds on III–V and II–VI semiconductors", "design": {"semiconductor": "CdTe", "face": "(001)", "contact": "ScB12"}, "name": "ScB₁₂ on CdTe(001)", "semiconductor": "CdTe", "semiconductor_face": "(001)", "contact": "ScB12", "contact_structure": "relaxed from COD 1511397", "contact_space_group": "Fm-3m", "spin": "none, so any magnetic order is left out", "terminating_element": null, "segregated_element": null, "method": "Periodic cells of alternating semiconductor and contact, each with two interfaces and its own orientation of the contact, which takes the strain. The learned potential PET-MAD chose each cell's endings and arrangement. Our DFT code then relaxed all but the semiconductor's middle in r²SCAN (PAW, 480 eV). A barrier joins r²SCAN's Fermi level to the bulk's HSE06 band edges through the electrostatic potential in that middle, with spin–orbit coupling in the valence edge. It and the interface energy are means of the cell's two interfaces. The interface energy is against the bulk semiconductor and the strained contact, whose strain energy is the learned potential's, at the chemical potentials given, which are in the middle of any range that is left free, and against the pure element for any added atoms. That with no reservoir has each cell at the potentials that favour it least, of those that the two crystals allow. A relaxation has settled once its forces are under 0.12 eV/Å and the next step promises under 0.03 eV, or once they are under 0.35 eV/Å and two steps have gained under 0.03 eV.", "check_against_measurements": {"summary": "This method failed its comparison with measurements on such contacts. Against 47 published barriers of cleanly laid contacts on III–V crystals, nearly all pure metals and two on an antimony-covered face, it was 0.30 eV off (root mean square), and 0.19 eV too low on average. The difference between two contacts on one crystal was 0.22 eV off, which is worse than the 0.17 eV of predicting none, though the difference between two semiconductors under one metal did beat that. These compounds, the ordered alloys and interface energies are unchecked. So these values are this method's, and aren't known to be a real contact's.", "properties": {}}, "notes": ["with one cell, the barrier is that of the arrangement found, and another search could give a different one", "every interface is clean and at 0 K; the search lets the outer 3 to 4 Å of each crystal mix, which for a reactive metal can take up most or all of the contact, as that may be only 11 Å thick", "the search is short and can miss the lowest arrangement, and the barriers have no image lowering or band bending", "the k-mesh is shifted to leave out the zone's centre, so states at a band's very edge aren't sampled; a negative barrier means that the Fermi level lies in the band, and its size is rough", "VASP supplied the band edges' small steps from the k-mesh to the true extrema, and the spin–orbit shift", "the comparison with measurements above has no II–VI crystal; in a separate one, electron barriers on ZnS, ZnTe and CdTe were nearly 0.4 eV too low"], "caution": "Some of these results are doubtful; see the notes after them.", "electron_barrier_eV": 0.09, "hole_barrier_eV": 1.16, "hse06_band_gap_eV": 1.24, "interface_energy_J_per_m2": 1.88, "interface_energy_with_no_reservoir_J_per_m2": 2.3, "values_are": "means over the cells", "cells_without_a_result": 0, "barrier_standard_error_eV": 0.14, "barrier_standard_error_is": "from the 0.14 eV by which such a contact's cells usually scatter", "chemical_potentials_against_the_elements_eV": {"Cd": -0.57, "Te": -0.57, "Sc": -1.49, "B": -0.12}, "cells": [{"contact_face": "(100)", "contact_strains_percent": [-0.9, -0.9], "area_angstrom2": 107.6, "formula": "B174Cd35Sc16Te41", "electron_barrier_eV": 0.09, "hole_barrier_eV": 1.16, "interface_energy_J_per_m2": 1.88, "rough_electron_barriers_at_the_semiconductors_upper_and_lower_faces_from_the_field_in_its_middle_eV": [0.02, 0.16], "k_mesh": [4, 4, 1], "largest_force_eV_per_angstrom": 0.1, "relaxation_settled": true, "thickest_mixed_layer_angstrom": 0.0, "contact_atoms": 190, "contact_atoms_over_3.6_angstrom_from_the_semiconductors": 138, "structure_from_the_learned_potential": {"lattice_angstrom": [[4.639, 9.278, 0.0], [-9.278, 4.639, 0.0], [3.421, 1.336, 39.537]], "species": ["B", "B", "B", "B", "B", "B", "B", "B", "B", "B", "B", "B", "B", "B", "B", "B", "B", "B", "B", "B", "B", "B", "B", "B", "B", "B", "B", "B", "B", "B", "B", "B", "Sc", "Sc", "Sc", "Sc", "B", "B", "B", "B", "B", "B", "B", "B", "B", "B", "B", "B", "B", "B", "B", "B", "B", "Te", "Te", "Te", "Te", "Te", "Cd", "Cd", "Cd", "Cd", "Cd", "Te", "Te", "Te", "Te", "Te", "Cd", "Cd", "Cd", "Cd", "Cd", "Te", "Te", "Te", "Te", "Te", "Cd", "Cd", "Cd", "Cd", "Cd", "Te", "Te", "Te", "Te", "Te", "Cd", "Cd", "Cd", "Cd", "Cd", "Te", "Te", "Te", "Te", "Te", "Cd", "Cd", "Cd", "Cd", "Cd", "Te", "Te", "Te", "Te", "Te", "Cd", "Cd", "Cd", "Cd", "Cd", "Te", "Te", "Te", "Te", "Te", "Cd", "Cd", "Cd", "Cd", "Te", "Cd", "Te", "Te", "Te", "Te", "Te", "B", "B", "B", "B", "B", "B", "B", "B", "B", "B", "B", "B", "B", "B", "B", "B", "B", "B", "B", "B", "B", "B", "B", "B", "B", "B", "B", "B", "B", "Sc", "Sc", "Sc", "Sc", "B", "B", "B", "B", "B", "B", "B", "B", "B", "B", "B", "B", "B", "B", "B", "B", "B", "B", "B", "B", "B", "B", "B", "B", "B", "B", "B", "B", "B", "B", "B", "B", "Sc", "Sc", "Sc", "Sc", "B", "B", "B", "B", "B", "B", "B", "B", "B", "B", "B", "B", "B", "B", "B", "B", "B", "B", "B", "B", "B", "B", "B", "B", "B", "B", "B", "B", "B", "B", "B", "B", "B", "B", "B", "B", "B", "B", "B", "B", "B", "B", "B", "B", "B", "B", "B", "B", "Sc", "Sc", "Sc", "Sc", "B", "B", "B", "B", "B", "B", "B", "B", "B", "B", "B", "B", "B", "B", "B", "B"], "cartesian_positions_angstrom": [[-2.912, 2.348, -16.298], [-2.825, 10.115, -16.282], [-0.488, 3.134, -16.257], [-5.228, 9.298, -16.247], [1.804, 7.782, -16.046], [0.998, 6.213, -16.165], [-3.636, 8.547, -16.044], [-5.904, 3.812, -16.278], [-1.307, 1.557, -16.075], [0.215, 8.55, -16.197], [-7.41, 4.705, -15.956], [-2.073, 3.892, -16.054], [-6.741, 6.322, -16.252], [-0.58, 6.983, -15.968], [-4.428, 10.886, -16.051], [-5.221, 5.433, -15.926], [0.631, 11.23, -15.121], [-1.697, 10.445, -15.107], [-0.127, 9.678, -15.057], [0.62, 3.545, -15.053], [-0.926, 11.992, -15.068], [-6.337, 8.972, -15.025], [1.387, 5.137, -14.963], [-7.115, 7.384, -14.994], [2.863, 8.15, -14.75], [-3.275, 7.476, -14.709], [3.672, 9.766, -14.729], [-2.45, 4.943, -14.709], [-4.754, 11.95, -14.688], [-3.824, 13.604, -14.604], [-1.64, 6.637, -14.586], [-4.116, 5.784, -14.557], [0.644, 7.422, -13.942], [-1.691, 2.733, -13.974], [-4.019, 9.691, -13.961], [-6.339, 5.097, -13.795], [0.322, 1.091, -13.8], [-3.308, 12.191, -13.786], [-6.044, 7.878, -13.73], [0.322, 4.58, -13.711], [0.849, 10.287, -13.702], [2.568, 5.362, -13.688], [-1.228, 9.563, -13.693], [-3.709, 4.349, -13.588], [0.975, 2.593, -13.676], [-4.472, 2.795, -13.663], [2.37, 9.454, -13.572], [-2.014, 8.052, -13.544], [-1.823, 11.364, -13.622], [-1.178, 5.286, -13.505], [3.266, 6.89, -13.522], [-4.555, 7.165, -13.503], [-0.472, 10.739, -12.584], [1.801, 3.971, -11.957], [-3.336, 7.827, -11.687], [2.825, 8.266, -11.689], [-2.285, 4.529, -11.66], [-6.543, 5.274, -10.938], [-5.156, 2.954, -10.774], [-0.039, 9.383, -10.596], [-8.969, 4.523, -9.915], [-0.392, 4.631, -9.444], [-4.402, 9.056, -9.178], [-0.063, 7.186, -8.46], [-4.605, 11.584, -8.136], [-0.024, 2.201, -8.176], [0.063, 11.284, -8.172], [-4.588, 6.576, -8.103], [2.179, 6.973, -6.588], [-2.326, 2.33, -6.511], [-2.301, 6.993, -6.547], [-2.197, 11.602, -6.529], [-6.879, 6.968, -6.548], [2.32, 9.278, -4.92], [-2.32, 4.639, -4.92], [-2.32, 9.278, -4.92], [-6.959, 4.639, -4.92], [-6.959, 9.278, -4.92], [-4.639, 9.278, -3.28], [0.0, 0.0, -3.28], [0.0, 4.639, -3.28], [0.0, 9.278, -3.28], [-4.639, 4.639, -3.28], [-4.639, 11.598, -1.64], [0.0, 2.32, -1.64], [0.0, 6.959, -1.64], [0.0, 11.598, -1.64], [-4.639, 6.959, -1.64], [-2.32, 6.959, 0.0], [-2.32, 11.598, 0.0], [-6.959, 6.959, 0.0], [2.32, 6.959, 0.0], [-2.32, 2.32, 0.0], [-2.32, 9.278, 1.64], [-6.959, 4.639, 1.64], [-6.959, 9.278, 1.64], [2.32, 9.278, 1.64], [-2.32, 4.639, 1.64], [0.0, 4.639, 3.28], [0.0, 9.278, 3.28], [-4.639, 4.639, 3.28], [-4.639, 9.278, 3.28], [0.0, 0.0, 3.28], [0.0, 6.959, 4.92], [0.0, 11.598, 4.92], [-4.639, 6.959, 4.92], [-4.639, 11.598, 4.92], [0.0, 2.32, 4.92], [-7.004, 7.131, 6.609], [2.293, 7.059, 6.594], [-2.331, 2.381, 6.559], [-2.311, 6.718, 6.492], [-2.333, 11.636, 6.492], [-1.768, 4.599, 8.208], [2.437, 9.351, 8.156], [-2.258, 9.191, 7.994], [-6.878, 4.675, 8.122], [-6.889, 9.34, 8.546], [-4.247, 4.736, 9.24], [-4.362, 8.589, 9.621], [0.048, 9.564, 9.502], [-7.554, 3.906, 10.76], [-5.06, 2.611, 11.128], [2.015, 4.532, 11.377], [3.601, 8.576, 11.332], [-5.077, 6.433, 11.378], [-0.272, 7.903, 12.035], [-1.381, 3.581, 12.353], [-3.512, 9.758, 12.488], [-4.395, 13.609, 13.16], [-3.735, 6.285, 13.207], [-1.957, 6.877, 13.28], [-0.356, 11.412, 13.34], [1.802, 4.237, 13.602], [-0.319, 9.712, 13.469], [-2.351, 5.198, 13.601], [3.295, 8.413, 13.633], [-3.278, 7.884, 13.791], [-1.83, 10.489, 13.825], [0.224, 3.657, 13.93], [-8.289, 5.559, 14.106], [-7.706, 3.832, 14.112], [-0.639, 0.632, 14.402], [-4.543, 12.336, 14.421], [-1.654, 12.122, 14.442], [-7.799, 7.243, 14.478], [-3.786, 4.896, 14.561], [0.826, 10.235, 14.716], [0.522, 5.157, 14.712], [-4.596, 7.203, 14.638], [-4.552, 3.303, 14.66], [-1.155, 6.01, 14.636], [2.398, 9.522, 14.71], [-6.195, 8.037, 14.758], [3.178, 7.037, 14.733], [2.352, 5.474, 14.82], [-1.849, 7.794, 14.786], [-1.167, 9.313, 14.892], [-1.946, 2.788, 15.011], [0.615, 7.687, 14.825], [-4.364, 9.883, 15.125], [-6.193, 5.329, 15.055], [-8.619, 4.486, 15.649], [0.362, 3.575, 15.714], [-1.921, 10.68, 15.722], [-2.453, 5.181, 15.754], [-4.066, 6.043, 15.905], [-4.007, 2.174, 15.998], [2.543, 8.211, 15.97], [-3.312, 7.665, 15.839], [-6.373, 9.112, 16.176], [-5.576, 2.883, 16.046], [-5.09, 12.292, 16.095], [-0.289, 10.01, 16.194], [-7.239, 7.64, 16.111], [-1.095, 0.355, 16.092], [-1.726, 6.756, 16.071], [1.311, 5.058, 16.249], [1.374, 7.826, 17.119], [-2.976, 10.351, 17.122], [-0.638, 3.214, 17.119], [-5.187, 5.648, 17.142], [-0.509, 7.2, 17.164], [-5.306, 9.526, 17.394], [-2.911, 2.467, 17.263], [-7.533, 4.856, 17.05], [0.022, 8.878, 17.494], [-4.538, 11.163, 17.248], [-2.154, 4.061, 17.078], [-6.794, 6.466, 17.258], [0.906, 6.173, 17.527], [-3.708, 8.763, 17.13], [-1.348, 1.595, 17.237], [-5.968, 4.031, 17.238], [4.105, 8.746, 18.598], [-0.616, 11.172, 18.439], [1.762, 3.944, 18.481], [-2.997, 6.361, 18.25], [2.117, 7.044, 18.504], [-2.661, 8.966, 18.49], [-0.188, 2.086, 18.468], [-4.756, 4.551, 18.441], [-0.502, 6.088, 18.516], [-4.658, 8.283, 18.515], [-2.487, 1.231, 18.516], [-7.278, 3.77, 18.42], [-1.169, 8.118, 18.502], [-5.643, 10.85, 18.545], [-3.206, 3.811, 18.474], [-7.987, 5.878, 18.424], [1.48, 8.917, 18.499], [-3.33, 11.494, 18.481], [-1.195, 4.509, 18.47], [-5.484, 6.774, 18.448], [-0.555, 7.199, 19.856], [-5.346, 9.495, 19.643], [-3.002, 2.468, 19.684], [-7.52, 4.86, 19.762], [1.456, 7.864, 19.896], [-2.848, 10.316, 19.71], [-0.522, 3.312, 19.694], [-5.169, 5.645, 19.744], [0.928, 6.202, 19.495], [-3.749, 8.868, 19.924], [-1.395, 1.804, 19.802], [-5.958, 4.021, 19.624], [0.036, 8.871, 19.509], [-4.446, 10.976, 19.837], [-2.117, 3.943, 19.894], [-6.773, 6.47, 19.617], [-6.304, 9.114, 20.988], [-1.903, 6.751, 20.843], [-8.75, 4.447, 20.853], [-3.997, 2.199, 21.033], [0.45, 3.656, 21.037], [-3.87, 6.09, 20.799], [2.792, 8.297, 20.898], [-1.874, 10.621, 21.048], [1.376, 5.083, 20.722], [-3.342, 7.747, 21.202], [-1.047, 0.634, 21.003], [-5.603, 2.811, 20.786], [-7.21, 7.653, 20.783], [-2.453, 5.082, 21.189], [-4.876, 12.127, 21.015], [-0.284, 10.039, 20.733], [-4.125, 10.006, 22.241], [0.627, 7.58, 22.6], [-6.514, 5.208, 22.12], [-1.728, 2.785, 22.197], [-6.068, 7.751, 22.129], [-1.242, 5.894, 22.212], [-3.644, 12.696, 22.179], [0.826, 10.083, 22.128], [1.08, 2.438, 22.126], [-3.926, 5.017, 22.19], [3.099, 7.214, 22.219], [-1.147, 9.385, 22.138], [0.308, 5.095, 22.119], [-4.552, 6.913, 22.196], [2.379, 9.347, 22.209], [-2.1, 11.965, 22.148], [2.309, 5.694, 22.121], [-1.89, 7.818, 22.225], [0.285, 0.923, 22.161], [-4.665, 3.442, 22.14]]}, "structure_relaxed_in_r2scan": {"lattice_angstrom": [[4.639, 9.278, 0.0], [-9.278, 4.639, 0.0], [3.604, 1.238, 39.643]], "species": ["B", "B", "B", "B", "B", "B", "B", "B", "B", "B", "B", "B", "B", "B", "B", "B", "B", "B", "B", "B", "B", "B", "B", "B", "B", "B", "B", "B", "B", "B", "B", "B", "Sc", "Sc", "Sc", "Sc", "B", "B", "B", "B", "B", "B", "B", "B", "B", "B", "B", "B", "B", "B", "B", "B", "B", "Te", "Te", "Te", "Te", "Te", "Cd", "Cd", "Cd", "Cd", "Cd", "Te", "Te", "Te", "Te", "Te", "Cd", "Cd", "Cd", "Cd", "Cd", "Te", "Te", "Te", "Te", "Te", "Cd", "Cd", "Cd", "Cd", "Cd", "Te", "Te", "Te", "Te", "Te", "Cd", "Cd", "Cd", "Cd", "Cd", "Te", "Te", "Te", "Te", "Te", "Cd", "Cd", "Cd", "Cd", "Cd", "Te", "Te", "Te", "Te", "Te", "Cd", "Cd", "Cd", "Cd", "Cd", "Te", "Te", "Te", "Te", "Te", "Cd", "Cd", "Cd", "Cd", "Te", "Cd", "Te", "Te", "Te", "Te", "Te", "B", "B", "B", "B", "B", "B", "B", "B", "B", "B", "B", "B", "B", "B", "B", "B", "B", "B", "B", "B", "B", "B", "B", "B", "B", "B", "B", "B", "B", "Sc", "Sc", "Sc", "Sc", "B", "B", "B", "B", "B", "B", "B", "B", "B", "B", "B", "B", "B", "B", "B", "B", "B", "B", "B", "B", "B", "B", "B", "B", "B", "B", "B", "B", "B", "B", "B", "B", "Sc", "Sc", "Sc", "Sc", "B", "B", "B", "B", "B", "B", "B", "B", "B", "B", "B", "B", "B", "B", "B", "B", "B", "B", "B", "B", "B", "B", "B", "B", "B", "B", "B", "B", "B", "B", "B", "B", "B", "B", "B", "B", "B", "B", "B", "B", "B", "B", "B", "B", "B", "B", "B", "B", "Sc", "Sc", "Sc", "Sc", "B", "B", "B", "B", "B", "B", "B", "B", "B", "B", "B", "B", "B", "B", "B", "B"], "cartesian_positions_angstrom": [[-2.968, 2.445, -16.316], [-2.947, 10.186, -16.326], [-0.632, 3.182, -16.281], [-5.302, 9.367, -16.298], [1.732, 7.864, -16.188], [0.889, 6.298, -16.247], [-3.724, 8.592, -16.12], [-5.999, 3.883, -16.35], [-1.403, 1.567, -16.177], [0.113, 8.592, -16.254], [-7.499, 4.787, -16.043], [-2.179, 4.011, -16.135], [-6.834, 6.41, -16.346], [-0.708, 7.037, -16.091], [-4.549, 10.986, -16.122], [-5.318, 5.518, -16.026], [0.578, 11.299, -15.158], [-1.81, 10.499, -15.155], [-0.222, 9.735, -15.135], [0.478, 3.612, -15.094], [-1.004, 12.058, -15.156], [-6.406, 9.059, -15.075], [1.274, 5.199, -15.068], [-7.219, 7.497, -15.125], [2.766, 8.221, -14.858], [-3.377, 7.562, -14.784], [3.577, 9.838, -14.783], [-2.547, 5.021, -14.781], [-4.849, 12.018, -14.723], [-3.918, 13.671, -14.677], [-1.754, 6.702, -14.676], [-4.23, 5.88, -14.642], [0.554, 7.478, -14.037], [-1.802, 2.792, -14.026], [-4.108, 9.77, -13.987], [-6.451, 5.15, -13.86], [0.268, 1.147, -13.89], [-3.356, 12.287, -13.89], [-6.174, 7.88, -13.832], [0.225, 4.721, -13.811], [0.716, 10.278, -13.763], [2.395, 5.477, -13.797], [-1.261, 9.615, -13.743], [-3.886, 4.404, -13.839], [0.984, 2.638, -13.765], [-4.608, 2.878, -13.726], [2.246, 9.482, -13.667], [-2.09, 8.118, -13.639], [-1.882, 11.478, -13.693], [-1.307, 5.347, -13.562], [3.121, 6.98, -13.627], [-4.657, 7.226, -13.58], [-0.552, 10.842, -12.632], [1.724, 4.03, -12.017], [-3.432, 7.871, -11.726], [2.672, 8.322, -11.697], [-2.219, 4.461, -11.571], [-6.702, 5.311, -10.99], [-4.966, 3.209, -10.848], [-0.074, 9.553, -10.607], [-9.098, 4.499, -9.936], [-0.459, 4.648, -9.399], [-4.451, 9.026, -9.238], [-0.04, 7.204, -8.437], [-4.624, 11.547, -8.153], [-0.006, 2.201, -8.16], [0.065, 11.381, -8.217], [-4.597, 6.562, -8.1], [2.191, 6.969, -6.6], [-2.321, 2.326, -6.535], [-2.29, 6.993, -6.58], [-2.21, 11.601, -6.558], [-6.88, 6.969, -6.552], [2.32, 9.278, -4.92], [-2.32, 4.639, -4.92], [-2.32, 9.278, -4.92], [-6.959, 4.639, -4.92], [-6.959, 9.278, -4.92], [-4.639, 9.278, -3.28], [0.0, 0.0, -3.28], [0.0, 4.639, -3.28], [0.0, 9.278, -3.28], [-4.639, 4.639, -3.28], [-4.639, 11.598, -1.64], [0.0, 2.32, -1.64], [0.0, 6.959, -1.64], [0.0, 11.598, -1.64], [-4.639, 6.959, -1.64], [-2.32, 6.959, 0.0], [-2.32, 11.598, 0.0], [-6.959, 6.959, 0.0], [2.32, 6.959, 0.0], [-2.32, 2.32, 0.0], [-2.32, 9.278, 1.64], [-6.959, 4.639, 1.64], [-6.959, 9.278, 1.64], [2.32, 9.278, 1.64], [-2.32, 4.639, 1.64], [0.0, 4.639, 3.28], [0.0, 9.278, 3.28], [-4.639, 4.639, 3.28], [-4.639, 9.278, 3.28], [0.0, 0.0, 3.28], [0.0, 6.959, 4.92], [0.0, 11.598, 4.92], [-4.639, 6.959, 4.92], [-4.639, 11.598, 4.92], [0.0, 2.32, 4.92], [-6.993, 7.166, 6.592], [2.304, 7.048, 6.622], [-2.331, 2.396, 6.589], [-2.31, 6.739, 6.503], [-2.325, 11.658, 6.489], [-1.844, 4.627, 8.243], [2.413, 9.347, 8.186], [-2.317, 9.209, 8.002], [-6.956, 4.704, 8.087], [-6.899, 9.341, 8.558], [-4.36, 4.765, 9.227], [-4.397, 8.557, 9.682], [-0.002, 9.519, 9.523], [-7.746, 3.51, 10.556], [-5.14, 2.635, 11.045], [2.089, 4.556, 11.434], [3.588, 8.702, 11.399], [-5.042, 6.427, 11.456], [-0.213, 7.902, 12.035], [-1.324, 3.59, 12.337], [-3.392, 9.73, 12.494], [-4.432, 13.592, 13.293], [-3.653, 6.294, 13.256], [-1.877, 6.875, 13.314], [-0.376, 11.51, 13.283], [1.878, 4.234, 13.636], [-0.2, 9.815, 13.445], [-2.287, 5.199, 13.616], [3.29, 8.37, 13.717], [-3.19, 7.893, 13.846], [-1.743, 10.488, 13.833], [0.294, 3.631, 13.938], [-8.303, 5.531, 14.235], [-7.73, 3.808, 14.221], [-0.694, 0.635, 14.436], [-4.531, 12.216, 14.409], [-1.647, 12.11, 14.47], [-7.774, 7.211, 14.527], [-3.73, 4.883, 14.592], [0.818, 10.03, 14.877], [0.55, 5.1, 14.762], [-4.537, 7.221, 14.689], [-4.515, 3.314, 14.637], [-1.081, 5.973, 14.68], [2.416, 9.452, 14.824], [-6.131, 8.015, 14.793], [3.224, 6.989, 14.832], [2.379, 5.463, 14.902], [-1.731, 7.811, 14.818], [-0.963, 9.329, 14.898], [-1.954, 2.762, 14.961], [0.808, 7.6, 14.764], [-4.31, 9.866, 15.124], [-6.14, 5.314, 15.125], [-8.536, 4.481, 15.786], [0.398, 3.524, 15.732], [-1.874, 10.669, 15.722], [-2.386, 5.166, 15.761], [-3.965, 6.048, 15.958], [-3.903, 2.14, 15.969], [2.614, 8.148, 16.076], [-3.217, 7.68, 15.837], [-6.299, 9.1, 16.204], [-5.499, 2.862, 16.05], [-4.985, 12.317, 16.171], [-0.264, 10.04, 16.293], [-7.18, 7.62, 16.152], [-0.988, 0.25, 16.191], [-1.676, 6.743, 16.108], [1.355, 4.98, 16.311], [1.374, 7.78, 17.155], [-2.933, 10.319, 17.116], [-0.636, 3.142, 17.094], [-5.063, 5.638, 17.224], [-0.462, 7.171, 17.225], [-5.195, 9.54, 17.397], [-2.767, 2.444, 17.228], [-7.443, 4.832, 17.175], [0.052, 8.866, 17.549], [-4.457, 11.189, 17.331], [-2.095, 4.058, 17.083], [-6.688, 6.454, 17.286], [0.95, 6.128, 17.552], [-3.626, 8.729, 17.144], [-1.251, 1.502, 17.329], [-5.848, 4.019, 17.246], [4.249, 8.72, 18.646], [-0.546, 11.187, 18.494], [1.862, 3.888, 18.594], [-2.955, 6.344, 18.398], [2.156, 7.002, 18.528], [-2.616, 8.972, 18.525], [-0.064, 2.122, 18.491], [-4.652, 4.442, 18.479], [-0.415, 5.978, 18.548], [-4.588, 8.29, 18.543], [-2.48, 1.219, 18.538], [-7.078, 3.675, 18.474], [-1.138, 8.169, 18.544], [-5.626, 10.802, 18.562], [-3.11, 3.746, 18.501], [-7.86, 5.96, 18.489], [1.518, 8.903, 18.524], [-3.145, 11.429, 18.508], [-1.139, 4.449, 18.493], [-5.438, 6.818, 18.5], [-0.558, 7.149, 19.842], [-5.226, 9.515, 19.713], [-2.868, 2.435, 19.764], [-7.453, 4.82, 19.77], [1.517, 7.848, 19.918], [-2.847, 10.278, 19.803], [-0.47, 3.27, 19.731], [-5.012, 5.63, 19.735], [0.969, 6.207, 19.56], [-3.661, 8.775, 19.944], [-1.273, 1.684, 19.743], [-5.859, 4.039, 19.734], [0.088, 8.833, 19.561], [-4.409, 11.087, 19.769], [-2.052, 3.943, 19.926], [-6.644, 6.397, 19.737], [-6.246, 9.07, 20.996], [-1.835, 6.709, 20.882], [-8.606, 4.451, 20.923], [-3.906, 2.187, 21.092], [0.568, 3.637, 21.026], [-3.763, 6.063, 20.842], [2.803, 8.257, 20.966], [-1.801, 10.602, 21.092], [1.438, 5.12, 20.786], [-3.253, 7.705, 21.228], [-0.952, 0.542, 20.955], [-5.526, 2.812, 20.865], [-7.09, 7.527, 20.893], [-2.373, 5.053, 21.224], [-4.821, 12.183, 20.972], [-0.209, 10.019, 20.777], [-4.059, 10.008, 22.217], [0.753, 7.555, 22.574], [-6.485, 5.201, 22.163], [-1.6, 2.753, 22.25], [-5.934, 7.763, 22.193], [-1.159, 5.838, 22.245], [-3.573, 12.6, 22.193], [0.911, 10.082, 22.17], [1.068, 2.432, 22.179], [-3.832, 4.979, 22.231], [3.231, 7.133, 22.227], [-1.069, 9.362, 22.177], [0.367, 5.043, 22.166], [-4.457, 6.912, 22.233], [2.461, 9.39, 22.225], [-2.044, 11.908, 22.209], [2.435, 5.645, 22.161], [-1.811, 7.812, 22.243], [0.288, 0.954, 22.178], [-4.559, 3.424, 22.209]]}}], "notes_on_the_results": {"notes": ["in cell 1 the two interfaces together are rich in the semiconductor's anions, as the search could choose among a face's endings and add atoms; a real contact with fewer to draw on could have another barrier", "at electron barriers under 0.12 eV the Fermi level is inside r²SCAN's own conduction band, whose electrons may hold the barrier up", "the search could add or remove atoms at the chemical potentials given, as if from a reservoir, and the interface energy includes what that gained; had the two crystals been their only source, with pure elements left over, the same cells would give 2.30 J/m², or less if those elements reacted in turn", "the calculated gap is 0.2 to 0.4 eV narrower than the measured one"]}, "run_times": ["structure search with the learned potential PET-MAD (266 atoms): 1,477 s on 16 vCPUs (AMD EPYC).", "r²SCAN relaxation in our DFT code (266 atoms): 1,173 s on 16 vCPUs (AMD EPYC).", "r²SCAN single point in our DFT code (266 atoms): 1,897 s on 60 vCPUs (Intel Xeon)."]}